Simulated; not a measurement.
{"formula": "Sr2YPtO6", "space_group": "Fm-3m", "property": "band gap", "method": {"name": "HSE06, without phonons or spin–orbit coupling", "program": "dft", "known_error": "In our tests HSE06 and r²SCAN disagreed on which magnets are half-metals, as on Co₂MnSi and Co₂FeSi, and we have no test of one spin's gap against measurement."}, "notes": ["HSE06 exaggerates a metal's splitting of the spins, and can make a half-metal of one that really has no such gap, or no moments.", "The calculation keeps the crystal's symmetry, so it could miss a gap that needs orbitals or charges to order, or atoms to pair.", "Spin–orbit coupling, which is left out, can open a gap in a partly filled 4d or 5d shell.", "The remaining notes are on the crystal's structure and ground state.", "Without a U, r²SCAN can turn an insulating oxide or halide with moments into a metal.", "The magnetic orders were compared without spin–orbit coupling, which is strong on Pt, and can change which is lowest.", "r²SCAN can give a metal moments that are too large, or that the real one lacks, and can choose the wrong order."], "caution": "The crystal's structure or ground state is in some doubt; see the notes after the results.", "values": {"band_gap_eV": 0.0, "gap_of_one_spin_eV": 4.5, "sizes_of_the_largest_moments_within_atomic_spheres_μB": {"Pt": 0.36}}, "structure": {"cell": {"a": 8.238}, "sites": [["Sr", "8c", 0.25, 0.25, 0.25], ["Y", "4a", 0, 0, 0], ["Pt", "4b", 0.5, 0.5, 0.5], ["O", "24e", 0.263, 0, 0]], "relaxed_in": "r²SCAN", "starting_structure": "a calculated one from the Alexandria database"}, "ground_state": {"method": "r²SCAN", "program": "dft", "energy_above_hull_meV_per_atom": 33, "band_gap_eV": 0.0, "band_gap_with_spin_orbit_eV": 0.0, "magnetic_order": "ferromagnetic"}, "notes_on_the_results": {"notes": ["It is a half-metal in HSE06: the majority spin has a gap of 4.50 eV, with the Fermi level about 0.5 eV above the gap's lower edge.", "In r²SCAN it is a half-metal too.", "The remaining notes are on the crystal's structure and ground state.", "The crystal lies 33 meV per atom above another structure of this formula, one from Alexandria in space group P2_1/c.", "The Pt ions lie on a symmetry axis and, by a rough count from the net moment, may have their d level partly filled. Uniform strains that split it led to no clearly lower state, but no run started from a Jahn–Teller distortion that alternates from ion to ion. So r²SCAN could have missed a gap that needs such a distortion, or an order of the orbitals or charges.", "Spin–orbit coupling takes the ground state's largest spin moment from 0.35 to 0.06 μB."]}, "run_times": {"this_property": ["HSE06 single point with band energies (10 atoms, 5×5×5 k-mesh, bands at 6 k-points, spin-polarised): 19 s on 16 vCPUs (AMD EPYC).", "PBEsol+U single point (10 atoms, 16 k-points, spin-polarised): 6 s on 4 vCPUs (Intel Xeon).", "HSE06 single point (10 atoms, 5×5×5 k-mesh, spin-polarised): 10 s on 16 vCPUs (AMD EPYC).", "Together these used 8.1 vCPU-minutes."]}}